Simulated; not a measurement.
{"formula": "Er2Rh3Si", "space_group": "R-3m", "property": "plasma frequency and Fermi velocity", "method": {"name": "r²SCAN", "program": "Our DFT code and BoltzTraP2 26.3.1", "known_error": "In our tests on 28 metals, its plasma frequencies missed the measured ones by 13% in the median and were mostly too high, most of all in the magnets Fe and FeSn, at 1.7 and 2.6 times the measured."}, "notes": ["BoltzTraP2 interpolated the bands from 595 irreducible k-points. The sums over the Fermi surface are at 300 K, without spin–orbit coupling. The plasma frequency is Drude's, unscreened. All electrons are taken to have one mean free path λ, which isn't calculated. Correlations that make electrons heavier are left out.", "The remaining notes are on the crystal's structure and ground state.", "Er is calculated as trivalent, with its 4f electrons held in the core, so their moment and levels are left out. Its PAW file is pslibrary's, regenerated with an added f projector that was set by agreement with VASP."], "structure": {"cell": {"a": 5.521, "c": 11.462}, "sites": [["Er", "6c", 0, 0, 0.3701], ["Rh", "9d", 0.5, 0, 0.5], ["Si", "3a", 0, 0, 0]], "relaxed_in": "r²SCAN", "starting_structure": "a calculated one from the Materials Project"}, "values": {"plasma_frequency_eV": 4.55, "rms_fermi_velocity_1e5_m_per_s": 5.23, "resistivity_times_mean_free_path_1e-16_ohm_m2": 13.3, "lowest_plasma_frequency_eV": 3.53, "highest_plasma_frequency_eV": 6.1, "resistivity_times_mean_free_path_along_best_axis_1e-16_ohm_m2": 7.73, "resistivity_times_mean_free_path_along_worst_axis_1e-16_ohm_m2": 20.7}, "ground_state": {"method": "r²SCAN", "program": "our DFT code", "energy_above_hull_meV_per_atom": 10, "magnetic_order_without_4f_moments": "none"}, "notes_on_the_results": {"notes": ["The plasma frequency is 3.53 eV in the ab plane and 6.10 along c, with a root mean square of 4.55. On their own k-mesh, these sums have 0.49 states per eV and atom at the Fermi level.", "The resistivity times λ is 20.7 × 10⁻¹⁶ Ω m² in the ab plane and 7.73 along c, with a harmonic mean of 13.3."]}, "run_times": {"this_property": ["Our DFT code, r²SCAN single point with band energies, 4 runs (6 atoms, 484 k-points): from 10 s (bands at 88 k-points) to 26 s (bands at 231 k-points) on 4 vCPUs (AMD EPYC), summing to 74 s.", "Our DFT code, r²SCAN single point with band energies (6 atoms, 484 k-points, bands at 595 k-points): 12 s on 16 vCPUs (AMD EPYC).", "BoltzTraP2, band interpolation and Boltzmann transport, 3 runs (6 atoms): from 5 s (4 bands, 88 irreducible k-points) to 8 s (4 bands, 595 irreducible k-points) on 4 vCPUs (AMD EPYC), summing to 19 s.", "Together these used 9.4 vCPU-minutes."]}}